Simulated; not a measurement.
{"material": "amorphous SiO₂/largely crystalline HfO₂ with an oxide layer of 75% Lu and 25% Be", "family": "dipole layers between amorphous silica and largely crystalline hafnia", "design": {"dopant": "Lu", "codopant": "Be", "share": 25}, "added_cations_1e14_per_cm2": {"Be": 1.81, "Lu": 5.44}, "method": "Learned potentials made this structure. NEP89 quenched the two films, and PET-MAD relaxed them, and then, with every mass set to 25 u, melted the middle of the stack at 5000 K, held it at 3200 K for 4.5 ps, cooled it to 1400 K in 9 ps and then to 100 K, and relaxed it. r²SCAN at 500 eV (PAW, Γ point, dipole correction) then relaxed it for up to 12 steps, towards 0.12 eV/Å. Atoms tagged 0 stayed where the potentials put them, and those tagged 2 moved as one body. The undoped stacks' and crystalline oxides' values were calculated beforehand in the DFT code, with the same PAW files. A threshold shift is the vacuum step of a blank, which is the same stack with a layer of HfO₂, less this stack's.", "check_against_measurements": "This method missed its check: for six elements, differences between mean shifts were 0.32 V off, where 0.25 was allowed and predicting no change gives 0.44. That supports a large change's direction, and not its size. The other quantities are unchecked. No measured shift was compared for Be. No measured shift was compared for Lu.", "limits": "There is no silicon channel, gate metal or fixed charge, and the layer was put at the interface by hand. The potentials have no explicit long-range electrostatics. PET-MAD's energies favour large dipoles more than r²SCAN's do, so it probably exaggerates differences between layers. The slab's free faces can set its gap. The melt's height is fixed by an assumed volume for each oxide, which the added thickness mostly repeats.", "note": "This is one small glass. Its step scatters from glass to glass by 0.6 to 1.2 V, depending on the layer, so only the mean of many is a prediction. A state's shares are as the DFT code divides it among the atoms, and another division would give other shares.", "zero_of_the_shifts": "The blank only adds HfO₂ to HfO₂, which should shift nothing, yet its vacuum step lies 0.26 ± 0.05 V from that of the stack with no layer, for an unknown cause. So the zero of these shifts is unsure by about that much, and those from the blank were mostly more negative than the measured ones. This layer's mean shift is negative from the blank and positive from the stack with no layer, so the calculation doesn't show which way it moves a threshold.", "threshold_shift_of_all_cells_V": {"mean": -0.246, "standard_error": 0.077, "cells": 128, "mean_from_the_stack_with_no_layer": 0.019}, "r2SCAN": {"vacuum_step_hafnia_less_silica_eV": -0.675, "slab_gap_eV": 4.042, "highest_filled_state_shares": {"O": 0.94, "Si": 0.0, "Hf": 0.03, "Lu": 0.03, "Be": 0.0}, "lowest_empty_state_shares": {"O": 0.64, "Si": 0.13, "Hf": 0.06, "Lu": 0.11, "Be": 0.05}, "threshold_shift_V": -0.351, "largest_force_left_eV_per_angstrom": 0.043, "dopants": {"Be": {"effective_coordination_number": 2.81, "oxygen_bond_angstrom": 1.542, "share_of_its_oxygens_on_Si": 0.33, "share_of_its_oxygens_on_Hf": 0.5}, "Lu": {"effective_coordination_number": 5.0, "oxygen_bond_angstrom": 2.18, "share_of_its_oxygens_on_Si": 0.4, "share_of_its_oxygens_on_Hf": 0.55}}, "Si_O_Si_bridges": 43, "oxygens_on_one_Si": 10, "O_O_bonds": 0}, "structure_from_the_learned_potentials": {"cell_angstrom": [10.5, 10.5, 29.0], "elements": "O Si O Si O O O O O O Si O Si O O O O Si O Si O O O Si O O Si O O O O Si Si Si O O Si O Si O O O O O O O Si Si Si O Si O Si Si O Si O O O O Si O Si Si O O O O O O Si O O Hf O O O O O O O Hf O O Hf O O Hf Hf Hf Hf O O O O O Hf O O O O O Hf O Hf Hf Hf O Hf O Hf Hf O O O Hf O Hf Hf O O O O Hf O O O O O O Hf O O Hf O O Hf O O Hf Hf O O O O Lu Lu O O O O O Be O O Be Lu O Lu Lu O Lu O", "tags": "1000110001011011010110111001100111110001110011100010011110000100000001001121121222111222111222112121122121211221121121122122122221122211211222111111111111111111111", "positions_angstrom": [[0.936, 3.603, 10.23], [8.499, 0.38, 6.674], [6.005, 5.307, 8.267], [9.253, 5.872, 7.209], [6.665, 2.032, 12.272], [4.308, 4.188, 9.844], [2.183, 1.842, 8.455], [8.112, 10.235, 8.118], [0.698, 2.908, 6.535], [6.295, 8.962, 9.566], [9.8, 2.844, 7.382], [9.628, 5.561, 10.65], [1.022, 2.081, 9.559], [5.594, 0.103, 7.648], [0.576, 4.602, 12.638], [3.036, 3.116, 11.992], [1.512, 9.627, 8.124], [6.567, 8.404, 11.078], [10.091, 1.973, 8.718], [9.315, 7.061, 10.107], [7.379, 4.532, 12.854], [7.318, 10.379, 5.662], [6.398, 0.992, 9.974], [10.292, 4.232, 11.264], [1.933, 1.14, 13.277], [7.854, 5.862, 6.377], [1.434, 7.113, 6.36], [6.494, 9.826, 12.001], [2.701, 8.324, 10.11], [1.994, 0.681, 6.095], [9.397, 4.352, 7.748], [1.128, 10.175, 13.568], [2.768, 1.536, 11.918], [1.287, 5.874, 13.338], [1.703, 10.064, 15.071], [1.786, 9.207, 12.406], [5.011, 2.874, 6.459], [5.503, 6.865, 6.159], [4.252, 7.87, 6.167], [8.079, 7.731, 10.916], [0.142, 7.93, 10.563], [1.624, 1.168, 10.766], [9.069, 6.907, 8.473], [4.816, 9.271, 5.451], [10.065, 9.887, 13.594], [2.031, 6.696, 12.079], [7.484, 3.357, 11.742], [2.5, 8.381, 8.515], [2.096, 2.129, 6.851], [8.59, 2.023, 6.652], [1.592, 8.081, 11.268], [5.71, 4.23, 5.878], [5.738, 3.947, 9.143], [7.241, 5.289, 14.296], [6.209, 3.059, 17.688], [5.907, 0.782, 11.522], [9.105, 3.148, 11.518], [1.685, 7.072, 7.98], [0.053, 6.23, 6.241], [9.991, 10.393, 6.368], [1.025, 9.971, 6.594], [6.876, 3.773, 10.287], [6.66, 10.376, 8.83], [6.28, 5.552, 6.666], [3.852, 8.416, 7.634], [5.303, 1.534, 5.577], [3.381, 3.003, 6.425], [5.571, 2.79, 8.004], [1.128, 8.597, 5.765], [0.23, 6.663, 14.274], [5.718, 0.02, 6.025], [2.946, 6.941, 5.674], [7.761, 6.837, 14.43], [1.318, 6.451, 16.2], [6.384, 9.107, 21.729], [4.589, 2.523, 19.654], [9.483, 8.088, 18.658], [6.382, 3.86, 21.73], [2.83, 5.233, 17.75], [8.134, 3.534, 23.541], [8.134, 8.786, 23.542], [4.632, 4.975, 22.024], [4.286, 0.767, 15.486], [1.174, 10.386, 19.889], [9.827, 1.488, 19.406], [9.883, 9.108, 21.726], [1.14, 1.092, 23.489], [8.132, 10.223, 22.016], [1.187, 3.776, 17.901], [2.908, 1.175, 19.325], [8.032, 3.024, 16.804], [9.886, 1.134, 21.535], [4.634, 1.092, 23.488], [2.88, 3.862, 21.731], [1.394, 3.519, 15.965], [7.762, 1.674, 15.518], [4.634, 10.222, 22.017], [4.701, 10.408, 19.7], [1.131, 3.532, 23.549], [0.101, 5.598, 17.535], [4.445, 7.735, 19.469], [6.383, 6.385, 21.539], [2.882, 7.638, 23.12], [8.112, 2.561, 19.517], [2.882, 2.385, 23.116], [4.543, 3.994, 18.198], [9.883, 2.388, 23.117], [4.577, 5.177, 19.879], [0.886, 9.138, 18.203], [1.128, 8.785, 23.543], [1.133, 4.973, 22.023], [9.999, 6.343, 19.429], [0.203, 8.119, 16.376], [2.885, 1.138, 21.528], [8.169, 0.028, 19.93], [2.851, 6.591, 19.349], [4.629, 3.532, 23.544], [6.243, 6.503, 19.442], [8.144, 9.492, 18.133], [9.886, 3.857, 21.73], [8.126, 1.095, 23.486], [1.14, 5.112, 19.868], [1.139, 6.345, 23.492], [1.132, 10.224, 22.015], [9.852, 2.838, 17.715], [2.888, 6.388, 21.536], [2.881, 9.113, 21.734], [9.882, 6.384, 21.539], [8.135, 6.344, 23.494], [7.941, 4.514, 15.532], [6.403, 1.566, 19.462], [6.381, 1.135, 21.53], [4.634, 8.782, 23.542], [6.384, 7.636, 23.121], [4.616, 8.085, 14.736], [2.451, 7.736, 17.348], [9.883, 7.64, 23.118], [8.118, 5.61, 19.765], [1.205, 7.686, 19.612], [6.381, 2.387, 23.114], [8.135, 4.974, 22.021], [4.633, 6.342, 23.498], [5.187, 9.034, 17.195], [5.767, 5.798, 17.622], [2.516, 5.798, 14.41], [6.291, 0.256, 15.812], [9.313, 8.305, 14.772], [1.201, 2.387, 19.451], [6.764, 8.328, 18.986], [5.644, 5.533, 14.561], [9.896, 0.085, 17.891], [4.257, 0.837, 11.699], [3.281, 3.825, 10.751], [3.07, 2.599, 17.693], [6.831, 0.554, 17.8], [5.143, 9.034, 18.829], [6.11, 7.316, 16.067], [2.368, 0.064, 17.617], [4.377, 6.649, 13.308], [2.39, 1.636, 15.752], [7.696, 8.982, 16.122], [3.458, 9.292, 16.072], [5.535, 7.378, 11.726]]}, "structure_after_r2SCAN": {"cell_angstrom": [10.5, 10.5, 29.0], "elements": "O Si O Si O O O O O O Si O Si O O O O Si O Si O O O Si O O Si O O O O Si Si Si O O Si O Si O O O O O O O Si Si Si O Si O Si Si O Si O O O O Si O Si Si O O O O O O Si O O Hf O O O O O O O Hf O O Hf O O Hf Hf Hf Hf O O O O O Hf O O O O O Hf O Hf Hf Hf O Hf O Hf Hf O O O Hf O Hf Hf O O O O Hf O O O O O O Hf O O Hf O O Hf O O Hf Hf O O O O Lu Lu O O O O O Be O O Be Lu O Lu Lu O Lu O", "tags": "1000110001011011010110111001100111110001110011100010011110000100000001001121121222111222111222112121122121211221121121122122122221122211211222111111111111111111111", "positions_angstrom": [[0.965, 3.578, 10.162], [8.499, 0.38, 6.674], [6.005, 5.307, 8.267], [9.253, 5.872, 7.209], [6.664, 1.96, 12.237], [4.318, 4.201, 9.86], [2.183, 1.842, 8.455], [8.112, 10.235, 8.118], [0.698, 2.908, 6.535], [6.32, 8.938, 9.526], [9.8, 2.844, 7.382], [9.612, 5.49, 10.622], [1.016, 2.044, 9.544], [5.594, 0.103, 7.648], [0.564, 4.414, 12.565], [3.026, 3.012, 11.922], [1.512, 9.627, 8.124], [6.58, 8.343, 11.024], [10.091, 1.973, 8.718], [9.325, 7.006, 10.103], [7.5, 4.431, 12.735], [7.318, 10.379, 5.662], [6.383, 0.969, 9.97], [10.275, 4.135, 11.183], [1.923, 0.989, 13.185], [7.854, 5.862, 6.377], [1.434, 7.113, 6.36], [6.479, 9.749, 11.969], [2.739, 8.292, 10.092], [1.994, 0.681, 6.095], [9.397, 4.352, 7.748], [1.104, 10.03, 13.449], [2.762, 1.436, 11.854], [1.329, 5.695, 13.171], [1.606, 9.899, 14.97], [1.851, 8.998, 12.405], [5.011, 2.874, 6.459], [5.503, 6.865, 6.159], [4.252, 7.87, 6.167], [8.108, 7.706, 10.905], [0.172, 7.849, 10.529], [1.591, 1.086, 10.72], [9.069, 6.907, 8.473], [4.816, 9.271, 5.451], [10.046, 9.766, 13.351], [2.048, 6.478, 11.877], [7.524, 3.236, 11.66], [2.5, 8.381, 8.515], [2.096, 2.129, 6.851], [8.59, 2.023, 6.652], [1.63, 7.938, 11.217], [5.71, 4.23, 5.878], [5.738, 3.947, 9.143], [7.308, 5.125, 14.193], [6.255, 2.834, 17.457], [5.897, 0.71, 11.506], [9.129, 2.996, 11.372], [1.685, 7.072, 7.98], [0.053, 6.23, 6.241], [9.991, 10.393, 6.368], [1.025, 9.971, 6.594], [6.895, 3.708, 10.236], [6.66, 10.376, 8.83], [6.28, 5.552, 6.666], [3.852, 8.416, 7.634], [5.303, 1.534, 5.577], [3.381, 3.003, 6.425], [5.571, 2.79, 8.004], [1.128, 8.597, 5.765], [0.291, 6.546, 14.05], [5.718, 0.02, 6.025], [2.946, 6.941, 5.674], [7.795, 6.674, 14.303], [1.329, 6.22, 16.003], [6.433, 8.814, 21.478], [4.63, 2.271, 19.405], [9.534, 7.891, 18.508], [6.431, 3.568, 21.479], [2.864, 5.02, 17.524], [8.184, 3.242, 23.29], [8.183, 8.493, 23.291], [4.681, 4.682, 21.773], [4.279, 0.565, 15.203], [1.212, 10.128, 19.651], [9.879, 1.233, 19.18], [9.932, 8.816, 21.474], [1.19, 0.799, 23.238], [8.182, 9.931, 21.765], [1.208, 3.554, 17.712], [2.955, 0.933, 19.091], [8.076, 2.789, 16.594], [9.935, 0.841, 21.284], [4.684, 0.799, 23.237], [2.93, 3.569, 21.48], [1.412, 3.374, 15.755], [7.777, 1.519, 15.237], [4.684, 9.93, 21.766], [4.769, 10.144, 19.459], [1.18, 3.24, 23.298], [0.12, 5.372, 17.331], [4.504, 7.489, 19.216], [6.432, 6.092, 21.288], [2.932, 7.346, 22.869], [8.161, 2.304, 19.341], [2.932, 2.093, 22.865], [4.579, 3.756, 17.95], [9.933, 2.095, 22.866], [4.631, 4.916, 19.636], [0.939, 8.901, 17.97], [1.178, 8.493, 23.292], [1.182, 4.68, 21.772], [10.038, 6.12, 19.193], [0.158, 7.866, 16.2], [2.935, 0.846, 21.277], [8.2, -0.248, 19.677], [2.908, 6.342, 19.135], [4.678, 3.24, 23.293], [6.295, 6.236, 19.194], [8.216, 9.271, 17.881], [9.936, 3.565, 21.479], [8.175, 0.803, 23.235], [1.184, 4.856, 19.623], [1.188, 6.052, 23.241], [1.181, 9.932, 21.764], [9.893, 2.598, 17.512], [2.937, 6.096, 21.285], [2.931, 8.82, 21.483], [9.932, 6.091, 21.288], [8.184, 6.051, 23.243], [8.028, 4.347, 15.406], [6.452, 1.321, 19.232], [6.431, 0.842, 21.279], [4.684, 8.489, 23.291], [6.433, 7.343, 22.87], [4.675, 7.863, 14.54], [2.468, 7.529, 17.066], [9.933, 7.348, 22.867], [8.163, 5.361, 19.5], [1.272, 7.433, 19.367], [6.43, 2.094, 22.863], [8.184, 4.681, 21.77], [4.683, 6.049, 23.247], [5.168, 8.903, 16.953], [5.787, 5.542, 17.386], [2.564, 5.603, 14.22], [6.317, 0.088, 15.563], [9.342, 8.156, 14.57], [1.249, 2.131, 19.231], [6.812, 8.006, 18.549], [5.702, 5.304, 14.427], [9.961, -0.138, 17.637], [4.249, 0.74, 11.654], [3.258, 3.776, 10.708], [3.088, 2.381, 17.468], [6.93, 0.367, 17.543], [5.157, 8.802, 18.563], [6.156, 7.166, 15.949], [2.436, -0.165, 17.407], [4.446, 6.406, 13.158], [2.393, 1.455, 15.571], [7.719, 8.84, 15.872], [3.468, 9.086, 15.797], [5.566, 7.267, 11.601]]}, "run_times": ["melt and quench of 2 cells with the learned potential PET-MAD, 64 runs (163 atoms): 2,660 to 5,688 s each on 4 vCPUs (AMD EPYC, Intel Xeon).", "r²SCAN relaxation, 128 runs (163 atoms): 134 to 571 s each on 16 vCPUs (AMD EPYC, Intel Xeon).", "HSE06 single point, 4 runs (163 atoms): 427 to 854 s each on 16 vCPUs (AMD EPYC, Intel Xeon)."]}